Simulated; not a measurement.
{"material": "amorphous Si₅₆Mg₃₂Al₁₂ oxide", "nominal_atomic_percent": {"Al": 4.58, "Mg": 12.21, "O": 61.83, "Si": 21.37}, "how_its_cells_were_made": "The learned potential PET-MAD-S 1.6 cooled 6 melts of about 98 atoms (starting temperature 3600 to 4300 K) at 79 to 95 K/ps, with its pressure corrected to DFT's, to 45% of their starting temperature, and then to 300 K in a few ps. VASP, in r²SCAN+rVV10 without spin, then relaxed each glass's atoms and volume at 0 K. Springs kept the hot anions from pairing. So fast a quench leaves more disorder than a real glass has, and the composition may really crystallise or unmix.", "cells": 6, "density": {"method": "The volume that VASP's r²SCAN+rVV10 gave after the learned potential's quench.", "known_error": "It was 4% from the measured density (root mean square) in 45 oxide glasses and dense films.", "g_per_cm3": 2.69}, "thermal_conductivity": {"method": "Calculated by the harmonic theory of Allen and Feldman, in r²SCAN+rVV10 without spin, by our plane-wave PAW DFT code. That relaxed each cell's atoms again at its volume, to 0.003 eV/Å, and found its force constants by perturbation theory, at 500 eV and Γ. They were interpolated to 4×4×4 wavevectors, with the long-ranged forces of the Born charges. A mode's diffusivity sums its couplings to the others by the heat flux, and we gave that sum's delta function a Gaussian's standard deviation of 1.4 to 1.5 meV, which is four spacings of the lower half of the modes. The modes have Bose–Einstein statistics, and the structure is frozen at every temperature. Anharmonicity, the long free paths of sound waves, any electrons' heat and a film's interfaces are left out.", "known_error": "It usually reads low, and it failed its check on films. For about 55 bulk oxide glasses at room temperature, it gave a median 0.8 of the measured value, and 0.65 to 1.1 for eight in ten. About a quarter of those were measured as diffusivities, which we multiplied by our own heat capacities. For 19 oxide and nitride films the median was 0.8 too, but that range was 0.5 to 1.6, and it predicted the changes between one laboratory's films no better than assuming none. In–Zn and In–Ga–Zn oxides read 0.45 to 0.75, and no oxide of Hf or Zr could be checked. Other temperatures are nearly unchecked, and the cold values can be much lower still, as Si₃N₄'s was at 100 K.", "numerical_tests": "In tests on three to fourteen oxide cells each, other k-points, a higher cutoff or HSE06 moved the value at 300 K by under 2%. Twice the atoms moved Al₂O₃'s by 2%, and SiO₂'s by −1 ± 8%. VASP's force constants, with our own sum, agreed within 3% in two cells.", "at_300_k_w_per_m_k": 1.03, "its_standard_error_over_the_cells": 0.02, "by_cell_at_300_k_w_per_m_k": {"1": 1.07, "2": 1.07, "3": 1.02, "4": 1.06, "5": 1.02, "6": 0.977}, "thermal_diffusivity_at_300_k_mm2_per_s": 0.491, "by_temperature_w_per_m_k": {"100 K": 0.484, "150 K": 0.701, "200 K": 0.851, "250 K": 0.958, "300 K": 1.03, "400 K": 1.14, "500 K": 1.2, "600 K": 1.24}}, "minimum_thermal_conductivity": {"method": "Cahill and Pohl's formula, for comparison, with the speeds of sound from Voigt's averages of VASP's r²SCAN+rVV10 elastic constants. For those a learned potential proposed how the ions follow a strain.", "known_error": "For about 75 oxides and nitrides, the value at 300 K was a median 1.0 times the measured one, and 0.7 to 1.6 for eight in ten. Such cells' Young's moduli average about a fifth under the measured ones, so the speeds are probably a tenth low.", "longitudinal_and_transverse_speeds_km_per_s": [6.37, 3.59], "at_300_k_w_per_m_k": 1.2, "at_high_temperature_w_per_m_k": 1.4}, "thermodynamics": {"method": "Our harmonic sums over the same r²SCAN+rVV10 modes of our DFT code, at constant volume.", "known_error": "They weren't checked against measurements. They leave out anharmonicity, expansion, the glass transition and the configurational entropy.", "heat_capacity_j_per_g_k": {"100 K": 0.271, "150 K": 0.439, "200 K": 0.579, "250 K": 0.693, "300 K": 0.786, "400 K": 0.92, "500 K": 1.01, "600 K": 1.07}, "vibrational_entropy_at_300_k_j_per_k_and_mole_of_atoms": 14.6, "zero_point_energy_mev_per_atom": 94.9}, "vibrations": {"method": "Our sums over the same harmonic r²SCAN+rVV10 modes and Allen–Feldman diffusivities of our DFT code, with the cells pooled. A participation ratio is 1 where all atoms share a mode's energy equally.", "known_error": "They weren't checked against measurements. In four cells of various glasses, VASP's wavenumbers agreed within about 5 cm⁻¹ (root mean square). So small a cell describes the lowest band poorly, and overstates a localised mode's participation ratio.", "columns": ["per cent of the modes", "their mean diffusivity in mm²/s", "per cent of the conductivity at 300 K", "their mean participation ratio at Γ", "per cent of the infrared intensity at Γ, by the Born charges of every cell"], "by_wavenumber_per_cm": {"0 to 100": [4.7, 0.934, 14.0, 0.42, 0.6], "100 to 200": [12.7, 0.684, 26.8, 0.48, 1.8], "200 to 300": [14.1, 0.559, 22.6, 0.45, 3.9], "300 to 400": [14.1, 0.461, 16.6, 0.47, 7.1], "400 to 500": [12.2, 0.36, 9.8, 0.46, 11.4], "500 to 600": [8.8, 0.284, 4.8, 0.37, 7.1], "600 to 700": [5.8, 0.219, 1.9, 0.3, 4.9], "700 to 800": [5.6, 0.195, 1.3, 0.22, 6.3], "800 to 900": [4.3, 0.1, 0.4, 0.11, 10.6], "900 to 1000": [6.2, 0.149, 0.7, 0.14, 17.5], "1000 to 1100": [6.3, 0.183, 0.6, 0.16, 16.6], "1100 to 1200": [4.3, 0.227, 0.4, 0.11, 10.8], "1200 to 1300": [0.7, 0.132, 0.0, 0.04, 1.4]}}, "dielectric_response": {"method": "Perturbation theory in r²SCAN+rVV10 by our DFT code, on a shifted 2×2×2 mesh, with the ions' part from the harmonic modes at Γ. One soft mode can dominate that part in a cell, so these are medians over every cell.", "known_error": "These weren't themselves checked against measurements. In 356 oxide cells both constants were a median 2% above those of a method in VASP, whose static constant erred by about 25% against measured oxides. That one was 1.6 to 1.8 times too high for five of nine films with much La or Zr, and only 0.4 to 0.6 of the four highest measured constants, those of Nb₂O₅, SrTa₂O₆, LaLuO₃ and a bismuth borate.", "electronic_dielectric_constant": 2.48, "static_dielectric_constant": 7.07, "mean_born_charges_e": {"Al": 2.69, "Mg": 2.04, "O": -1.68, "Si": 3.12}}, "run_times": ["r²SCAN+rVV10 relaxation, perturbation theory with a field and Allen–Feldman sums in our DFT code, 6 runs (97 to 102 atoms): 357 to 423 s each on 16 vCPUs (AMD EPYC)."]}